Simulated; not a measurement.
{"formula": "Cu2ZnSiS4", "space_group": "Pmn2_1", "property": "second-order optical susceptibility", "method": {"name": "r²SCAN perturbation theory to third order, for the electrons at low frequency with the ions held", "program": "The DFT code, with our own scripts for the figures over directions", "known_error": "In our tests on 17 crystals with gaps over 1.5 eV in r²SCAN, a main entry was typically 15% from the one measured with infrared light and at worst 3 times it, in NaNO₂, and small entries were far rougher."}, "notes": ["The response has local fields but no excitons, and keeps r²SCAN's own gap, which is about 1.8 eV on its k-mesh, though a mesh can miss the band edges.", "d is half of χ⁽²⁾, in Voigt's notation with x, y and z along a, b and c. Symmetry, and Kleinman's at low frequency, gives the entries that aren't listed, and all change sign in the inverted crystal.", "A powder's d is Kurtz and Perry's root mean square over orientations, which ignores phase matching. The largest d is a size, without its sign.", "Where copper's 3d shell is filled, it lies too high in r²SCAN, which tends to make the gap far too narrow, so the electrons' response may be several times too large.", "The remaining notes are on the crystal's structure and ground state.", "r²SCAN puts Cu's and Ag's filled d levels too high, so such a compound's gap is typically 0.6 to 1.1 eV too narrow, and can close."], "values": {"powder_d_pm_per_V": 4.66, "largest_d_with_pump_and_harmonic_polarised_alike_pm_per_V": 9.25, "light_polarised_for_that_d": "along c", "d_pm_per_V": {"d33": 9.25, "d31": 2.54, "d32": 0.36}, "refractive_indices_for_light_polarised": {"along a": 2.538, "along b": 2.592, "along c": 2.634}, "miller_ratio_pm_per_V": 0.025}, "structure": {"cell": {"a": 7.311, "b": 6.411, "c": 6.116}, "sites": [["Cu", "4b", 0.248, 0.1718, 0], ["Zn", "2a", 0, 0.3482, 0.4907], ["Si", "2a", 0, 0.6703, 0.9897], ["S", "2a", 0, 0.3554, 0.8739], ["S", "2a", 0, 0.6803, 0.3405], ["S", "4b", 0.2371, 0.8341, 0.8712]], "relaxed_in": "r²SCAN", "starting_structure": "a measured one from the Crystallography Open Database"}, "ground_state": {"method": "r²SCAN", "program": "dft", "energy_above_hull_meV_per_atom": 0, "magnetic_order": "none"}, "notes_on_the_results": {"notes": ["Miller's ratio is the powder's d over the cube of the mean linear susceptibility. The run bounds its own numerical error at 0.12 pm/V in an entry of d."]}, "run_times": {"this_property": ["r²SCAN DFPT Raman tensors and χ⁽²⁾ with their ground state (16 atoms, 4×4×4 k-mesh, 8×8×8 k-mesh for the field's response in a reduced basis): 22 min on 16 vCPUs (AMD EPYC)."]}}